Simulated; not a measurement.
{"formula": "InAl3Te4", "space_group": "P6_3mc", "property": "effective masses", "method": {"name": "r²SCAN+rVV10 without spin–orbit coupling or phonons, as the bare bands' conductivity masses, averaged over each edge's carriers at 300 K", "program": "The DFT code and BoltzTraP2 26.3.1", "known_error": "In our tests against HSE06 with spin–orbit coupling, r²SCAN's mean masses were 8% off for the electrons of 12 semiconductors and 13% off for the holes of nine, which were mostly too light."}, "notes": ["A carrier's mass is the harmonic mean over directions.", "The distance to the next band is the least at one k-point, among the states within 0.1 eV of the edge.", "Spin–orbit coupling on its heavy atoms can change the masses markedly.", "The remaining notes are on the crystal's structure and ground state.", "Without spin–orbit coupling, a narrow gap in r²SCAN+rVV10 of a compound of Sb, Te, Hg or Tl can be too wide as well as too narrow."], "values": {"electron_mass_mₑ": 0.41, "electron_masses_by_direction_mₑ": {"in the ab plane": 0.33, "along c": 0.79}, "electron_density_of_states_mass_mₑ": 1.4, "effective_density_of_conduction_states_at_300_K_per_cm3": 4e+19, "conduction_bottom_at": "M", "distance_to_the_next_conduction_band_eV": 0.0, "hole_mass_mₑ": 0.4, "hole_masses_by_direction_mₑ": {"in the ab plane": 1.4, "along c": 0.16}, "hole_density_of_states_mass_mₑ": 0.74, "effective_density_of_valence_states_at_300_K_per_cm3": 1.6e+19, "valence_top_at": "Γ", "distance_to_the_next_valence_band_eV": 0.24}, "structure": {"cell": {"a": 4.131, "c": 34.981}, "sites": [["In", "2a", 0, 0, 0], ["Al", "2a", 0, 0, 0.0758], ["Al", "2b", "1/3", "2/3", 0.2494], ["Al", "2b", "1/3", "2/3", 0.3227], ["Te", "2a", 0, 0, 0.2138], ["Te", "2a", 0, 0, 0.3581], ["Te", "2b", "1/3", "2/3", 0.1113], ["Te", "2b", "1/3", "2/3", 0.9576]], "relaxed_in": "r²SCAN+rVV10", "starting_structure": "a calculated one, made by putting other elements into a structure from the Materials Project or the Crystallography Open Database and relaxing it with the learned potential PET-OMat"}, "ground_state": {"method": "r²SCAN+rVV10", "program": "dft", "energy_above_hull_meV_per_atom": 15, "magnetic_order": "none"}, "run_times": {"this_property": ["r²SCAN+rVV10 single point with band energies, 6 runs (16 atoms, 36 k-points): from 8 s (bands at 28 k-points) to 71 s (bands at 320 k-points) on 16 vCPUs (AMD EPYC), summing to 3.5 min.", "r²SCAN+rVV10 single point with band energies (16 atoms, 36 k-points, bands at 1 k-point): 12 s on 4 vCPUs (AMD EPYC).", "BoltzTraP2, band interpolation and Boltzmann transport (16 atoms, 12 bands, 297 irreducible k-points): 41 s on 4 vCPUs (AMD EPYC).", "Together these used 60 vCPU-minutes."]}}